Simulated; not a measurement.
{"material": "amorphous B₀.₈Si₀.₂O₁.₆ on Si₃Ge", "family": "amorphous insulators on silicon, germanium and other cubic channels", "design": {"channel": "Si3Ge", "host": "B", "guest": "Si", "share": 0.2, "nitrogen": 0}, "what": "one periodic stack of amorphous B₀.₈Si₀.₂O₁.₆ and Si₃Ge(001), with two interfaces", "formula": "B44Ge24O104Si75", "method": "A stack is periodic, with two abrupt interfaces on Si₃Ge(001), and has no native oxide, interlayer, hydrogen or fixed charge. The insulator has just enough extra anions to take the electrons of the faces' cut bonds. The channel is an unstrained, ordered cell of eight atoms, and not a random alloy. The insulator was melted and quenched between the faces by the learned potential PET-MAD, with every mass set to 25 u, under restraints that keep the channel whole, its back bonds free of anions, the anions apart and the film unpolarised. Then r²SCAN relaxed it for up to about eight steps at one k-point, with the channel's inner planes held, and lined up the two sides by the potentials at their atoms. The insulator's edges are medians over 6 cells of the glass alone, which PET-MAD quenched and r²SCAN relaxed. They are from PBE0 with 1/ε∞ of exact exchange, in one snapshot of PET-MAD's zero-point and 300 K vibrations. The channel's edges are HSE06's at r²SCAN's lattice, with the valence edge raised as spin–orbit coupling raises r²SCAN's. The code is our DFT code, but for the channel's lattice and spin–orbit shift and the glass's ε∞, which are VASP's.", "check_against_measurements": {"summary": "This method failed its check, against internal photoemission from one group on 12 channels and photoemission from seven groups on silicon. Between channels, a change in the insulator's conduction edge over the channel's valence edge was 0.68 eV off (root mean square), where 0.5 was allowed and predicting no change gives 0.70. A change of insulator was 0.69 eV off for electrons, against 0.64, and 0.87 for holes, against 0.92. Without silica, both were about twice as far off as predicting no change. Against internal photoemission, the conduction edges of insulators other than silica lay 0.5 eV too low on silicon, on average, and 0.5 eV too high on germanium. Barriers for holes were 0.7 eV too high on average, and Al₂O₃'s and HfO₂'s on silicon 0.9 to 2.3 eV too high. Nine of the alloy channels weren't compared, SiGe among them. The channel's gap, which the barrier for electrons subtracts, is unchecked, as are the density, the permittivity and the bonds.", "properties": {}}, "caveats": ["The potential feels no long-range field, and it sets where the ions near the interface end up, and so the interface's dipole. Melting eight pairs again in r²SCAN moved their mean barriers by up to 0.7 eV, and the standard errors leave that out.", "A stack has a gap if r²SCAN gives it over 0.3 eV at its one k-point. The others are averaged in, and the mean is unsound if they are the majority.", "By our own rule, a cell is partly crystallised if its cations' strongest Bragg peak is over half a perfect crystal's. Glassy ones have 0.15 to 0.4 of it, and some lie between.", "The hybrid's gaps of these glasses can miss those of real films by about 2 eV either way. Silica's is 9.9 eV against a measured 8.9 (Afanas'ev and Stesmans, 2000)."], "this_stack": {"electron_barrier_ev": 4.281, "hole_barrier_ev": 5.187, "r2scan_gap_at_one_k_point_ev": 0.122}, "mean_of_all_stacks": {"electron_barrier_ev": 4.033, "hole_barrier_ev": 5.435, "percent_with_a_gap": 80.0}, "partly_crystallised": false, "strongest_bragg_peak_of_the_cations": 0.228, "mean_atom_of_the_channel_faces": {"bonds_to_insulator_anions": 2.062, "bonds_to_insulator_cations": 0.0, "bonds_along_the_face": 0.0, "share_with_under_four_bonds": 0.062}, "largest_force_left_ev_angstrom": 0.79, "quench_ps": 13.8, "structure_from_learned_potential": {"lattice_angstrom": [[10.99, 0.0, 0.0], [0.0, 10.99, 0.0], [0.0, 0.0, 35.71]], "sites_fractional": [["Si", 0.9925, 0.9472, 0.3887], ["Si", 0.2733, 0.2498, 0.3919], ["Si", 0.9711, 0.4566, 0.376], ["Si", 0.2786, 0.7836, 0.382], ["Si", 0.5134, 0.9206, 0.4015], ["Si", 0.7696, 0.2629, 0.3846], ["Si", 0.4735, 0.462, 0.3876], ["Si", 0.7714, 0.7598, 0.3812], ["Ge", 0.1383, 0.3563, 0.3481], ["Si", 0.3638, 0.1408, 0.343], ["Ge", 0.1275, 0.8679, 0.3435], ["Si", 0.3803, 0.6223, 0.3506], ["Ge", 0.622, 0.3673, 0.3477], ["Si", 0.8897, 0.1161, 0.3531], ["Ge", 0.6228, 0.8663, 0.3464], ["Si", 0.8796, 0.6198, 0.3453], ["Si", 0.9979, 0.2424, 0.3094], ["Ge", 0.25, 0.003, 0.3068], ["Si", 0.9997, 0.745, 0.3064], ["Ge", 0.2505, 0.5038, 0.3095], ["Si", 0.5006, 0.2483, 0.307], ["Ge", 0.7535, 0.0038, 0.3104], ["Si", 0.4972, 0.7433, 0.3084], ["Ge", 0.7455, 0.4976, 0.3078], ["Si", 0.1236, 0.1264, 0.2693], ["Si", 0.3764, 0.3736, 0.2693], ["Si", 0.1236, 0.6264, 0.2693], ["Si", 0.3764, 0.8736, 0.2693], ["Si", 0.6236, 0.1264, 0.2693], ["Si", 0.8764, 0.3736, 0.2693], ["Si", 0.6236, 0.6264, 0.2693], ["Si", 0.8764, 0.8736, 0.2693], ["Si", 0.9986, 0.0014, 0.2317], ["Si", 0.2514, 0.2486, 0.2317], ["Si", 0.9986, 0.5014, 0.2317], ["Si", 0.2514, 0.7486, 0.2317], ["Si", 0.4986, 0.0014, 0.2317], ["Si", 0.7514, 0.2486, 0.2317], ["Si", 0.4986, 0.5014, 0.2317], ["Si", 0.7514, 0.7486, 0.2317], ["Ge", 0.1236, 0.3736, 0.1932], ["Si", 0.3764, 0.1264, 0.1932], ["Ge", 0.1236, 0.8736, 0.1932], ["Si", 0.3764, 0.6264, 0.1932], ["Ge", 0.6236, 0.3736, 0.1932], ["Si", 0.8764, 0.1264, 0.1932], ["Ge", 0.6236, 0.8736, 0.1932], ["Si", 0.8764, 0.6264, 0.1932], ["Si", 0.9986, 0.2486, 0.1539], ["Ge", 0.2514, 0.0014, 0.1539], ["Si", 0.9986, 0.7486, 0.1539], ["Ge", 0.2514, 0.5014, 0.1539], ["Si", 0.4986, 0.2486, 0.1539], ["Ge", 0.7514, 0.0014, 0.1539], ["Si", 0.4986, 0.7486, 0.1539], ["Ge", 0.7514, 0.5014, 0.1539], ["Si", 0.1236, 0.1264, 0.1154], ["Si", 0.3764, 0.3736, 0.1154], ["Si", 0.1236, 0.6264, 0.1154], ["Si", 0.3764, 0.8736, 0.1154], ["Si", 0.6236, 0.1264, 0.1154], ["Si", 0.8764, 0.3736, 0.1154], ["Si", 0.6236, 0.6264, 0.1154], ["Si", 0.8764, 0.8736, 0.1154], ["Si", 0.0021, 0.9992, 0.0767], ["Si", 0.2535, 0.2456, 0.0791], ["Si", 0.0053, 0.4991, 0.0783], ["Si", 0.2503, 0.7481, 0.0749], ["Si", 0.5007, 0.9983, 0.0775], ["Si", 0.7577, 0.2427, 0.0771], ["Si", 0.4972, 0.5029, 0.0788], ["Si", 0.7536, 0.747, 0.0782], ["Ge", 0.1556, 0.3943, 0.0433], ["Si", 0.3738, 0.1212, 0.0404], ["Ge", 0.1165, 0.8684, 0.0354], ["Si", 0.3851, 0.6282, 0.0375], ["Ge", 0.6194, 0.3672, 0.0441], ["Si", 0.8958, 0.1326, 0.0367], ["Ge", 0.6291, 0.8739, 0.0398], ["Si", 0.883, 0.6245, 0.0407], ["Si", 0.0311, 0.2797, 0.0046], ["Ge", 0.2553, 0.9934, 0.9971], ["Si", 0.969, 0.7624, 0.9972], ["Ge", 0.3038, 0.4924, 0.9891], ["Si", 0.4842, 0.2606, 0.0053], ["Ge", 0.7744, 0.9852, 0.0011], ["Si", 0.5392, 0.7228, 0.0006], ["Ge", 0.7414, 0.5012, 0.0068], ["O", 0.9584, 0.0196, 0.7241], ["O", 0.07, 0.2249, 0.5597], ["O", 0.3552, 0.4982, 0.5127], ["O", 0.2497, 0.8596, 0.6379], ["B", 0.737, 0.72, 0.6257], ["B", 0.8494, 0.3037, 0.7049], ["Si", 0.3998, 0.8176, 0.941], ["O", 0.58, 0.3667, 0.8246], ["B", 0.1291, 0.7411, 0.7977], ["O", 0.6984, 0.2098, 0.4211], ["O", 0.0475, 0.2506, 0.4948], ["Si", 0.4275, 0.6786, 0.7065], ["O", 0.7918, 0.5871, 0.7456], ["O", 0.7526, 0.4415, 0.9597], ["O", 0.0129, 0.9041, 0.6231], ["B", 0.1118, 0.7961, 0.4393], ["O", 0.3552, 0.658, 0.7452], ["O", 0.639, 0.8403, 0.8036], ["B", 0.3638, 0.2093, 0.8859], ["O", 0.6968, 0.0325, 0.4594], ["O", 0.875, 0.8683, 0.9845], ["O", 0.0703, 0.7326, 0.4694], ["Si", 0.9157, 0.5811, 0.6471], ["B", 0.548, 0.2691, 0.8478], ["O", 0.5317, 0.555, 0.6046], ["B", 0.9519, 0.2307, 0.7985], ["O", 0.3292, 0.6984, 0.6737], ["B", 0.9917, 0.141, 0.4902], ["O", 0.836, 0.1938, 0.7192], ["O", 0.5438, 0.012, 0.6939], ["B", 0.235, 0.4675, 0.5099], ["O", 0.1771, 0.8757, 0.5689], ["O", 0.2468, 0.7138, 0.8006], ["O", 0.6217, 0.1679, 0.846], ["O", 0.3768, 0.5315, 0.9456], ["Si", 0.3038, 0.0503, 0.7448], ["O", 0.8503, 0.8083, 0.7942], ["O", 0.6555, 0.152, 0.6585], ["O", 0.8679, 0.3727, 0.3965], ["O", 0.379, 0.0982, 0.7825], ["Si", 0.924, 0.2184, 0.8982], ["O", 0.5434, 0.0597, 0.4145], ["B", 0.6546, 0.054, 0.6829], ["O", 0.1166, 0.2473, 0.9688], ["B", 0.5139, 0.4435, 0.6943], ["O", 0.885, 0.1353, 0.4702], ["O", 0.0341, 0.0384, 0.508], ["O", 0.3166, 0.2295, 0.6651], ["O", 0.7191, 0.7028, 0.4203], ["O", 0.5218, 0.2686, 0.7682], ["O", 0.775, 0.9913, 0.8206], ["O", 0.0602, 0.7956, 0.7688], ["B", 0.3281, 0.7633, 0.6405], ["O", 0.5203, 0.5655, 0.6979], ["O", 0.8322, 0.2156, 0.8086], ["B", 0.13, 0.6596, 0.495], ["O", 0.9491, 0.3385, 0.8736], ["O", 0.5909, 0.6522, 0.471], ["O", 0.1074, 0.467, 0.8519], ["B", 0.6063, 0.0989, 0.9529], ["O", 0.8285, 0.317, 0.6633], ["O", 0.852, 0.2639, 0.935], ["O", 0.5497, 0.451, 0.4904], ["O", 0.502, 0.3909, 0.5516], ["O", 0.581, 0.1869, 0.9791], ["O", 0.7016, 0.0227, 0.9577], ["B", 0.1056, 0.2816, 0.5268], ["B", 0.4293, 0.195, 0.764], ["O", 0.9194, 0.5813, 0.6923], ["O", 0.7759, 0.6028, 0.6335], ["B", 0.9431, 0.8039, 0.6264], ["O", 0.9926, 0.845, 0.5345], ["O", 0.5211, 0.7521, 0.9565], ["O", 0.2709, 0.25, 0.9086], ["O", 0.446, 0.2857, 0.8688], ["B", 0.5185, 0.6761, 0.6123], ["B", 0.0787, 0.5937, 0.948], ["O", 0.1677, 0.0733, 0.6119], ["O", 0.1532, 0.537, 0.9729], ["O", 0.5473, 0.8269, 0.4353], ["B", 0.8427, 0.3586, 0.9593], ["O", 0.6182, 0.7468, 0.6195], ["Si", 0.1535, 0.9263, 0.6103], ["B", 0.6951, 0.5488, 0.7671], ["B", 0.0409, 0.0706, 0.7486], ["Si", 0.6763, 0.2942, 0.6513], ["O", 0.3705, 0.8978, 0.3923], ["O", 0.43, 0.3477, 0.6228], ["O", 0.0379, 0.7294, 0.8251], ["O", 0.3703, 0.3624, 0.3997], ["O", 0.9224, 0.3687, 0.9891], ["O", 0.0131, 0.1488, 0.7761], ["B", 0.3644, 0.2707, 0.6969], ["O", 0.2233, 0.3028, 0.61], ["O", 0.6291, 0.627, 0.7877], ["O", 0.208, 0.7449, 0.4204], ["B", 0.8525, 0.0702, 0.7128], ["B", 0.4823, 0.9153, 0.7087], ["O", 0.162, 0.0402, 0.7427], ["O", 0.0511, 0.1489, 0.9067], ["O", 0.3778, 0.3433, 0.9874], ["B", 0.8616, 0.5251, 0.721], ["Si", 0.7621, 0.1252, 0.8379], ["O", 0.1994, 0.1839, 0.4223], ["O", 0.0608, 0.5546, 0.9118], ["O", 0.6143, 0.3787, 0.6826], ["B", 0.5888, 0.358, 0.7873], ["O", 0.5327, 0.0957, 0.9222], ["O", 0.2252, 0.0504, 0.9508], ["B", 0.0237, 0.3798, 0.8457], ["O", 0.6542, 0.3435, 0.6096], ["B", 0.1098, 0.8128, 0.5434], ["O", 0.6389, 0.6191, 0.9983], ["B", 0.9375, 0.3356, 0.6385], ["Si", 0.5275, 0.4131, 0.5949], ["B", 0.7562, 0.8781, 0.8067], ["O", 0.5381, 0.5077, 0.4257], ["O", 0.0107, 0.6922, 0.9595], ["O", 0.3726, 0.0861, 0.8794], ["O", 0.0573, 0.9048, 0.4287], ["O", 0.9978, 0.691, 0.6311], ["B", 0.1433, 0.523, 0.8847], ["O", 0.6589, 0.4289, 0.765], ["Si", 0.1693, 0.1733, 0.933], ["B", 0.6204, 0.7299, 0.4422], ["O", 0.8656, 0.8693, 0.3916], ["B", 0.317, 0.5981, 0.9195], ["O", 0.9965, 0.2344, 0.6291], ["O", 0.3698, 0.9389, 0.725], ["O", 0.4074, 0.733, 0.6127], ["B", 0.8081, 0.0388, 0.4762], ["O", 0.7599, 0.0056, 0.6973], ["O", 0.2641, 0.5446, 0.8888], ["O", 0.9664, 0.4509, 0.6309], ["B", 0.3233, 0.2942, 0.6313], ["O", 0.4539, 0.7468, 0.7982], ["O", 0.4089, 0.3829, 0.7035], ["O", 0.0198, 0.3265, 0.8106], ["O", 0.1602, 0.7098, 0.5289], ["B", 0.9564, 0.9419, 0.5136], ["O", 0.3557, 0.8798, 0.9802], ["O", 0.835, 0.1246, 0.877], ["O", 0.8405, 0.9447, 0.4993], ["B", 0.5772, 0.7369, 0.7955], ["B", 0.558, 0.5362, 0.4623], ["O", 0.1577, 0.5403, 0.4892], ["O", 0.8184, 0.815, 0.6255], ["B", 0.3528, 0.7051, 0.7808], ["O", 0.4373, 0.9059, 0.9073], ["O", 0.5188, 0.7978, 0.7067], ["B", 0.4668, 0.4463, 0.5184], ["Si", 0.1158, 0.2057, 0.6017], ["O", 0.1958, 0.3659, 0.5281], ["O", 0.3037, 0.7223, 0.9234], ["B", 0.9691, 0.7825, 0.7964], ["B", 0.45, 0.0267, 0.903], ["O", 0.8765, 0.4, 0.7253], ["B", 0.6468, 0.1025, 0.432], ["O", 0.3609, 0.1902, 0.7281]]}, "structure_after_r2scan": {"lattice_angstrom": [[10.99, 0.0, 0.0], [0.0, 10.99, 0.0], [0.0, 0.0, 35.71]], "sites_fractional": [["Si", 0.9854, 0.9575, 0.3862], ["Si", 0.2725, 0.2504, 0.3914], ["Si", 0.9684, 0.4528, 0.3749], ["Si", 0.2699, 0.7897, 0.3823], ["Si", 0.5085, 0.9242, 0.3989], ["Si", 0.7659, 0.2638, 0.3837], ["Si", 0.4709, 0.4654, 0.389], ["Si", 0.7711, 0.762, 0.3824], ["Ge", 0.1384, 0.3578, 0.3464], ["Si", 0.3635, 0.139, 0.3431], ["Ge", 0.1212, 0.8718, 0.3425], ["Si", 0.3763, 0.625, 0.3527], ["Ge", 0.6186, 0.3722, 0.3483], ["Si", 0.885, 0.1195, 0.3516], ["Ge", 0.6235, 0.8671, 0.3457], ["Si", 0.8775, 0.621, 0.3456], ["Si", 0.9969, 0.2437, 0.3089], ["Ge", 0.2504, 0.0032, 0.3066], ["Si", 0.9984, 0.7438, 0.3061], ["Ge", 0.2522, 0.5061, 0.3094], ["Si", 0.5007, 0.2486, 0.3073], ["Ge", 0.7532, 0.0037, 0.3096], ["Si", 0.4953, 0.7425, 0.3088], ["Ge", 0.7452, 0.4972, 0.3076], ["Si", 0.1236, 0.1264, 0.2693], ["Si", 0.3764, 0.3736, 0.2693], ["Si", 0.1236, 0.6264, 0.2693], ["Si", 0.3764, 0.8736, 0.2693], ["Si", 0.6236, 0.1264, 0.2693], ["Si", 0.8764, 0.3736, 0.2693], ["Si", 0.6236, 0.6264, 0.2693], ["Si", 0.8764, 0.8736, 0.2693], ["Si", 0.9986, 0.0014, 0.2317], ["Si", 0.2514, 0.2486, 0.2317], ["Si", 0.9986, 0.5014, 0.2317], ["Si", 0.2514, 0.7486, 0.2317], ["Si", 0.4986, 0.0014, 0.2317], ["Si", 0.7514, 0.2486, 0.2317], ["Si", 0.4986, 0.5014, 0.2317], ["Si", 0.7514, 0.7486, 0.2317], ["Ge", 0.1236, 0.3736, 0.1932], ["Si", 0.3764, 0.1264, 0.1932], ["Ge", 0.1236, 0.8736, 0.1932], ["Si", 0.3764, 0.6264, 0.1932], ["Ge", 0.6236, 0.3736, 0.1932], ["Si", 0.8764, 0.1264, 0.1932], ["Ge", 0.6236, 0.8736, 0.1932], ["Si", 0.8764, 0.6264, 0.1932], ["Si", 0.9986, 0.2486, 0.1539], ["Ge", 0.2514, 0.0014, 0.1539], ["Si", 0.9986, 0.7486, 0.1539], ["Ge", 0.2514, 0.5014, 0.1539], ["Si", 0.4986, 0.2486, 0.1539], ["Ge", 0.7514, 0.0014, 0.1539], ["Si", 0.4986, 0.7486, 0.1539], ["Ge", 0.7514, 0.5014, 0.1539], ["Si", 0.1236, 0.1264, 0.1154], ["Si", 0.3764, 0.3736, 0.1154], ["Si", 0.1236, 0.6264, 0.1154], ["Si", 0.3764, 0.8736, 0.1154], ["Si", 0.6236, 0.1264, 0.1154], ["Si", 0.8764, 0.3736, 0.1154], ["Si", 0.6236, 0.6264, 0.1154], ["Si", 0.8764, 0.8736, 0.1154], ["Si", 0.0022, 0.9986, 0.0768], ["Si", 0.252, 0.2464, 0.079], ["Si", 0.0058, 0.4991, 0.0781], ["Si", 0.2511, 0.7482, 0.0753], ["Si", 0.4991, 0.9987, 0.0778], ["Si", 0.7567, 0.2436, 0.0777], ["Si", 0.4978, 0.5034, 0.079], ["Si", 0.7524, 0.7477, 0.0781], ["Ge", 0.1497, 0.3894, 0.0415], ["Si", 0.373, 0.1219, 0.0406], ["Ge", 0.117, 0.8679, 0.0356], ["Si", 0.385, 0.6291, 0.0378], ["Ge", 0.62, 0.3678, 0.0442], ["Si", 0.8914, 0.1308, 0.0373], ["Ge", 0.626, 0.8753, 0.0398], ["Si", 0.8828, 0.6248, 0.0408], ["Si", 0.0208, 0.2737, 0.0049], ["Ge", 0.2544, 0.9942, 0.9976], ["Si", 0.9658, 0.766, 0.9984], ["Ge", 0.2955, 0.4905, 0.9929], ["Si", 0.4831, 0.2612, 0.006], ["Ge", 0.7702, 0.9875, 0.0019], ["Si", 0.5387, 0.7229, 0.0016], ["Ge", 0.7412, 0.5026, 0.0072], ["O", 0.9107, 0.0657, 0.7255], ["O", 0.0227, 0.2716, 0.5638], ["O", 0.3137, 0.517, 0.5034], ["O", 0.2333, 0.9208, 0.6393], ["B", 0.7181, 0.7612, 0.625], ["B", 0.8649, 0.3613, 0.7027], ["Si", 0.4054, 0.8227, 0.9416], ["O", 0.5601, 0.3934, 0.8293], ["B", 0.0748, 0.7682, 0.7961], ["O", 0.6946, 0.2102, 0.4199], ["O", 0.02, 0.2673, 0.4979], ["Si", 0.3969, 0.7301, 0.7057], ["O", 0.7324, 0.6346, 0.7493], ["O", 0.7484, 0.4454, 0.9596], ["O", 0.9911, 0.9477, 0.6266], ["B", 0.1071, 0.8314, 0.4398], ["O", 0.3184, 0.708, 0.7432], ["O", 0.5914, 0.8919, 0.8026], ["B", 0.3503, 0.2102, 0.8866], ["O", 0.6812, 0.0365, 0.4596], ["O", 0.8723, 0.872, 0.9859], ["O", 0.0629, 0.7862, 0.4722], ["Si", 0.8892, 0.6229, 0.6531], ["B", 0.5291, 0.2902, 0.8497], ["O", 0.4976, 0.612, 0.5973], ["B", 0.9252, 0.2764, 0.7965], ["O", 0.3031, 0.7487, 0.6717], ["B", 0.9655, 0.1572, 0.4954], ["O", 0.8105, 0.2511, 0.7126], ["O", 0.5012, 0.0662, 0.6927], ["B", 0.1915, 0.4996, 0.5079], ["O", 0.1531, 0.9111, 0.5728], ["O", 0.194, 0.7497, 0.7954], ["O", 0.6064, 0.1927, 0.8472], ["O", 0.3726, 0.5394, 0.9505], ["Si", 0.2575, 0.1, 0.7434], ["O", 0.7944, 0.8177, 0.8068], ["O", 0.6125, 0.2032, 0.6566], ["O", 0.8671, 0.3704, 0.3961], ["O", 0.3197, 0.1464, 0.7833], ["Si", 0.9175, 0.2213, 0.8969], ["O", 0.5377, 0.0638, 0.4117], ["B", 0.6135, 0.1122, 0.6823], ["O", 0.1083, 0.2402, 0.9697], ["B", 0.4772, 0.4937, 0.6953], ["O", 0.8632, 0.1454, 0.4733], ["O", 0.0053, 0.0583, 0.5154], ["O", 0.2657, 0.3031, 0.6681], ["O", 0.7132, 0.7076, 0.4211], ["O", 0.4532, 0.3248, 0.7761], ["O", 0.7497, 0.0276, 0.8132], ["O", 0.0046, 0.8669, 0.7828], ["B", 0.3077, 0.821, 0.6402], ["O", 0.4886, 0.6171, 0.6978], ["O", 0.8081, 0.2546, 0.8078], ["B", 0.109, 0.7023, 0.4974], ["O", 0.9609, 0.3402, 0.8747], ["O", 0.5782, 0.6606, 0.4706], ["O", 0.1083, 0.4802, 0.8534], ["B", 0.6068, 0.1042, 0.9534], ["O", 0.7778, 0.3822, 0.6529], ["O", 0.8418, 0.2683, 0.9328], ["O", 0.5183, 0.4713, 0.4948], ["O", 0.4297, 0.4331, 0.5541], ["O", 0.5834, 0.1895, 0.9805], ["O", 0.6992, 0.0238, 0.9578], ["B", 0.0639, 0.3159, 0.5306], ["B", 0.3691, 0.2479, 0.7675], ["O", 0.8595, 0.6443, 0.6971], ["O", 0.7576, 0.645, 0.6315], ["B", 0.9209, 0.8468, 0.6309], ["O", 0.9675, 0.8634, 0.541], ["O", 0.5248, 0.7556, 0.9575], ["O", 0.2528, 0.2434, 0.9084], ["O", 0.4227, 0.295, 0.8693], ["B", 0.495, 0.7286, 0.61], ["B", 0.0755, 0.6016, 0.9497], ["O", 0.1358, 0.1228, 0.6106], ["O", 0.1473, 0.5496, 0.9759], ["O", 0.5375, 0.8302, 0.4329], ["B", 0.8355, 0.3595, 0.9584], ["O", 0.5988, 0.7901, 0.6184], ["Si", 0.1278, 0.9772, 0.6128], ["B", 0.6333, 0.5994, 0.7689], ["B", 0.0001, 0.1153, 0.7465], ["Si", 0.6391, 0.347, 0.6494], ["O", 0.365, 0.9041, 0.3895], ["O", 0.3725, 0.4364, 0.6276], ["O", 0.9827, 0.6985, 0.8126], ["O", 0.368, 0.3633, 0.3992], ["O", 0.9156, 0.364, 0.9882], ["O", 0.9905, 0.2011, 0.7734], ["B", 0.3186, 0.3351, 0.7001], ["O", 0.1865, 0.3521, 0.6085], ["O", 0.5596, 0.6798, 0.7871], ["O", 0.1982, 0.7666, 0.422], ["B", 0.8136, 0.1297, 0.7114], ["B", 0.4449, 0.9701, 0.7084], ["O", 0.1184, 0.0774, 0.7382], ["O", 0.0351, 0.1396, 0.908], ["O", 0.3782, 0.3434, 0.9875], ["B", 0.8072, 0.5739, 0.7241], ["Si", 0.7446, 0.1551, 0.8351], ["O", 0.1926, 0.1911, 0.4216], ["O", 0.0611, 0.5608, 0.9136], ["O", 0.5649, 0.4218, 0.6815], ["B", 0.5382, 0.4038, 0.7925], ["O", 0.533, 0.1071, 0.9226], ["O", 0.2139, 0.0431, 0.951], ["B", 0.0178, 0.4004, 0.8462], ["O", 0.5879, 0.3858, 0.6082], ["B", 0.0892, 0.8424, 0.5487], ["O", 0.6407, 0.6217, 0.9991], ["B", 0.9166, 0.3799, 0.6575], ["Si", 0.4733, 0.4681, 0.5958], ["B", 0.7129, 0.9118, 0.8072], ["O", 0.5319, 0.5044, 0.4283], ["O", 0.0063, 0.7013, 0.9595], ["O", 0.3709, 0.0884, 0.8807], ["O", 0.0583, 0.9385, 0.4259], ["O", 0.9738, 0.7372, 0.6392], ["B", 0.1451, 0.5277, 0.8871], ["O", 0.5935, 0.4807, 0.7689], ["Si", 0.155, 0.1648, 0.9335], ["B", 0.6108, 0.7345, 0.4415], ["O", 0.8665, 0.8695, 0.3933], ["B", 0.3181, 0.6021, 0.9228], ["O", 0.9716, 0.2805, 0.6375], ["O", 0.3333, 0.9926, 0.7254], ["O", 0.3877, 0.7935, 0.6125], ["B", 0.7884, 0.0477, 0.4789], ["O", 0.7142, 0.0649, 0.6992], ["O", 0.2655, 0.545, 0.8925], ["O", 0.9578, 0.4979, 0.6446], ["B", 0.2741, 0.3656, 0.6339], ["O", 0.397, 0.8149, 0.796], ["O", 0.3712, 0.4409, 0.7092], ["O", 0.9902, 0.3736, 0.8098], ["O", 0.144, 0.7451, 0.5317], ["B", 0.93, 0.9592, 0.5203], ["O", 0.3583, 0.8846, 0.9803], ["O", 0.8264, 0.139, 0.8723], ["O", 0.8169, 0.9576, 0.5037], ["B", 0.5201, 0.7938, 0.7948], ["B", 0.5409, 0.5441, 0.4647], ["O", 0.1165, 0.5821, 0.4898], ["O", 0.7975, 0.8583, 0.6257], ["B", 0.3042, 0.7573, 0.778], ["O", 0.4472, 0.9124, 0.9087], ["O", 0.483, 0.8524, 0.7074], ["B", 0.4198, 0.4729, 0.5182], ["Si", 0.0728, 0.2566, 0.6065], ["O", 0.1477, 0.4068, 0.5285], ["O", 0.3112, 0.7276, 0.923], ["B", 0.9131, 0.7988, 0.8011], ["B", 0.4531, 0.034, 0.9038], ["O", 0.8264, 0.4532, 0.7275], ["B", 0.6387, 0.105, 0.4308], ["O", 0.31, 0.2463, 0.7299]]}, "definitions": "The barrier for holes is the channel's valence edge less the insulator's, and that for electrons is the insulator's conduction edge less the channel's. By our own rule, the glass's valence edge passes over one filled level for every 20 anions, which in oxides usually puts it 0.2 to 0.7 eV under the highest, and with nitrogen can put it further. Its conduction edge passes over up to as many empty levels that are spread over fewer than ten atoms.", "run_times": ["r²SCAN and HSE06 on the channel's crystal in our DFT code (8 atoms): 120 s on 16 vCPUs (Intel Xeon).", "melt, quench and vibrations of the glass with PET-MAD, 6 runs (130 atoms): 3,027 to 3,882 s each on 4 vCPUs (AMD EPYC).", "r²SCAN relaxation of the glass in our DFT code, 6 runs (130 atoms): 197 to 810 s each on 16 vCPUs (AMD EPYC, Intel Xeon).", "levels of the glass in our DFT code, once with HSE06 and twice with dielectric-dependent PBE0, 6 runs (130 atoms): 247 to 446 s each on 16 vCPUs (AMD EPYC).", "melt and quench of the insulator on the channel with PET-MAD, 10 runs (247 atoms): 653 to 1,836 s each on 16 vCPUs (AMD EPYC, Intel Xeon).", "r²SCAN relaxation of the stack in our DFT code, 10 runs (247 atoms): 145 to 438 s each on 16 vCPUs (AMD EPYC, Intel Xeon)."]}